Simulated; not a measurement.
{"material": "amorphous Si₆₁Y₃₉ oxynitride with 14% N", "nominal_atomic_percent": {"N": 8.79, "O": 53.99, "Si": 22.7, "Y": 14.51}, "how_its_cells_were_made": "The learned potential PET-MAD-S 1.6 cooled 6 melts of about 100 atoms (starting temperature 4000 to 4400 K) at 88 to 97 K/ps, with its pressure corrected to DFT's, to 45% of their starting temperature, and then to 300 K in a few ps. VASP, in r²SCAN+rVV10 without spin, then relaxed each glass's atoms and volume at 0 K. Springs kept the hot anions from pairing. So fast a quench leaves more disorder than a real glass has, and the composition may really crystallise or unmix.", "cell": "Number 5 of 6. One cell's values scatter about the glass's.", "atoms_in_the_cell": {"N": 8, "O": 53, "Si": 22, "Y": 14}, "structure": {"method": "A learned potential's quench, last relaxed in r²SCAN+rVV10 by our DFT code.", "cubic_cell_side_angstrom": 10.868, "positions_angstrom": {"N": [[6.49, 8.03, 9.71], [5.96, 10.83, 6.36], [3.01, 10.85, 5.72], [5.31, 6.09, 7.46], [2.2, 2.66, 4.72], [4.13, 4.08, 3.5], [5.78, 6.16, 4.58], [8.77, 2.14, 4.92]], "O": [[8.26, 5.9, 9.12], [9.97, 4.29, 0.35], [8.97, 8.52, 8.91], [10.52, 9.03, 0.25], [9.82, 2.2, 9.61], [8.75, 0.58, 7.76], [4.87, 10.12, 9.26], [2.67, 0.58, 3.23], [7.91, 2.55, 2.33], [0.25, 1.88, 7.33], [0.01, 10.82, 9.19], [0.98, 4.79, 6.33], [3.5, 9.43, 1.91], [5.43, 0.55, 2.36], [1.23, 5.79, 3.48], [10.51, 7.45, 4.55], [0.28, 6.69, 7.77], [1.13, 9.19, 2.87], [9.59, 4.45, 7.38], [7.78, 9.84, 4.58], [6.52, 3.48, 10.81], [4.03, 6.92, 10.45], [0.79, 9.15, 6.42], [0.65, 4.3, 9.07], [3.71, 4.25, 6.36], [2.31, 5.2, 0.61], [8.49, 7.17, 0.43], [1.59, 7.3, 10.22], [0.5, 0.6, 4.78], [4.09, 6.68, 2.46], [6.09, 5.14, 2.03], [9.02, 8.88, 2.43], [4.79, 3.73, 8.82], [3.12, 8.15, 6.55], [4.01, 1.28, 7.66], [8.11, 10.79, 0.19], [6.05, 9.01, 1.81], [10.7, 6.99, 1.84], [7.75, 5.99, 6.46], [0.98, 2.51, 0.21], [1.62, 0.22, 0.98], [2.94, 5.52, 8.6], [7.24, 3.75, 8.01], [2.54, 9.97, 8.26], [6.45, 1.57, 8.9], [3.3, 2.43, 1.32], [9.59, 0.61, 2.65], [3.05, 1.14, 9.93], [4.83, 2.12, 5.33], [10.63, 2.97, 3.06], [6.3, 8.22, 6.3], [5.13, 9.48, 4.17], [9.26, 5.39, 3.29]], "Si": [[2.05, 0.97, 4.69], [0.2, 5.08, 7.72], [5.01, 5.57, 3.31], [10.51, 6.34, 3.37], [4.49, 0.75, 6.21], [9.65, 8.08, 1.21], [3.73, 3.36, 5.01], [10.17, 1.12, 8.33], [2.65, 6.06, 10.13], [8.13, 5.1, 7.72], [2.34, 9.59, 6.64], [3.68, 0.21, 8.8], [9.22, 2.12, 3.31], [6.25, 3.11, 9.26], [2.33, 1.6, 0.37], [4.25, 4.86, 7.77], [10.76, 3.42, 10.19], [2.14, 10.28, 2.31], [6.35, 9.55, 5.32], [8.03, 7.44, 9.63], [4.94, 9.87, 2.62], [6.21, 6.54, 6.09]], "Y": [[0.29, 8.62, 8.94], [5.44, 2.81, 1.88], [4.64, 7.95, 8.46], [2.14, 7.26, 1.71], [10.17, 0.38, 0.39], [5.77, 7.14, 0.83], [7.16, 10.33, 9.15], [1.84, 3.78, 2.53], [7.38, 1.79, 6.53], [7.59, 10.61, 2.27], [1.41, 6.9, 5.8], [10.84, 2.91, 5.51], [8.28, 4.6, 1.55], [10.1, 9.69, 4.36]]}}, "density": {"method": "The volume that VASP's r²SCAN+rVV10 gave after the learned potential's quench.", "known_error": "It was 4% from the measured density (root mean square) in 45 oxide glasses and dense films.", "g_per_cm3": 3.65}, "thermal_conductivity": {"method": "Calculated by the harmonic theory of Allen and Feldman, in r²SCAN+rVV10 without spin, by our plane-wave PAW DFT code. That relaxed the cell's atoms again at its volume, to 0.003 eV/Å, and found its force constants by perturbation theory, at 500 eV and Γ. They were interpolated to 4×4×4 wavevectors, with the long-ranged forces of the Born charges. A mode's diffusivity sums its couplings to the others by the heat flux, and we gave that sum's delta function a Gaussian's standard deviation of 1.4 meV, which is four spacings of the lower half of the modes. The modes have Bose–Einstein statistics, and the structure is frozen at every temperature. Anharmonicity, the long free paths of sound waves, any electrons' heat and a film's interfaces are left out.", "known_error": "It usually reads low, and it failed its check on films. For about 55 bulk oxide glasses at room temperature, it gave a median 0.8 of the measured value, and 0.65 to 1.1 for eight in ten. About a quarter of those were measured as diffusivities, which we multiplied by our own heat capacities. For 19 oxide and nitride films the median was 0.8 too, but that range was 0.5 to 1.6, and it predicted the changes between one laboratory's films no better than assuming none. In–Zn and In–Ga–Zn oxides read 0.45 to 0.75, and no oxide of Hf or Zr could be checked. Other temperatures are nearly unchecked, and the cold values can be much lower still, as Si₃N₄'s was at 100 K.", "at_300_k_w_per_m_k": 0.754, "along_x_y_and_z_at_300_k_w_per_m_k": [0.729, 0.751, 0.783], "by_temperature_w_per_m_k": {"100 K": 0.407, "150 K": 0.546, "200 K": 0.64, "250 K": 0.706, "300 K": 0.754, "400 K": 0.819, "500 K": 0.858, "600 K": 0.883}}, "dielectric_response": {"method": "Perturbation theory in r²SCAN+rVV10 by our DFT code, on a shifted 2×2×2 mesh, with the ions' part from the harmonic modes at Γ. One soft mode can dominate that part in a cell.", "known_error": "These weren't themselves checked against measurements. In 356 oxide cells both constants were a median 2% above those of a method in VASP, whose static constant erred by about 25% against measured oxides. That one was 1.6 to 1.8 times too high for five of nine films with much La or Zr, and only 0.4 to 0.6 of the four highest measured constants, those of Nb₂O₅, SrTa₂O₆, LaLuO₃ and a bismuth borate.", "electronic_dielectric_constant": 3.14, "static_dielectric_constant": 10.1, "mean_born_charges_e": {"N": -2.37, "O": -1.95, "Si": 3.24, "Y": 3.66}}, "run_times": ["r²SCAN+rVV10 relaxation, perturbation theory with a field and Allen–Feldman sums in our DFT code (97 atoms): 385 s on 16 vCPUs (AMD EPYC)."]}